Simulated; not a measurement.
{"formula": "Rb2CrMoN4", "space_group": "R3", "property": "magnetocrystalline anisotropy and orbital moments", "method": {"name": "r²SCAN with spin–orbit coupling, in the projected form, by second variation", "program": "dft", "known_error": "Our tests hardly cover such a crystal, and so don't give its error. r²SCAN has no unique form for spins that can tilt. On 60 random magnets with small cells, in the DFT code but with older PAW data and coarser k-meshes, the spin–orbit part in its multicollinear form, which we trust less, differed from the projected form's by a median of 21%, and had the other sign for 6. In the projected form, second variation came within 10% of self-consistent runs for 56 of the 58 of those that had both."}, "notes": ["An element's sites are numbered as they come in the structure.", "The remaining notes are on the crystal's structure and ground state.", "One of its competing phases is an azide, and r²SCAN makes azides too stable beside N₂. So an azide can seem stable though the real one would release energy by giving off N₂.", "r²SCAN can choose the wrong magnetic order, or give one to a crystal that really has none."], "caution": "Some of these results are doubtful; see the notes after them.", "structure": {"cell": {"a": 5.817, "c": 14.485}, "sites": [["Rb", "3a", 0, 0, 0], ["Rb", "3a", 0, 0, 0.2559], ["Cr", "3a", 0, 0, 0.5021], ["Mo", "3a", 0, 0, 0.7541], ["N", "3a", 0, 0, 0.6262], ["N", "9b", 0.0056, 0.5754, 0.1286]], "relaxed_in": "r²SCAN", "starting_structure": "a calculated one from the Open Quantum Materials Database"}, "values": {"anisotropy_constant_MJ_per_m3": -0.001, "anisotropy_energy_meV_per_magnetic_atom": -0.0008, "easy_plane_at_right_angles_to": "c", "direction_is_clear_of_the_known_error": false, "orbital_moments_μB": {"spins along c": {"Cr": -0.033, "Mo": -0.005}, "spins along [1 0.08 0]": {"Cr": -0.031, "Mo": -0.004}}}, "ground_state": {"method": "r²SCAN", "program": "dft", "energy_above_hull_meV_per_atom": 26, "magnetic_order": "antiferromagnetic"}, "notes_on_the_results": {"notes": ["In the calculated order, spins are parallel out to 5.82 Å, and opposed in all of the Cr–Cr pairs at 5.88 Å and in all at 8.27 Å. The real crystal's pattern can be another.", "These values may be far off, even in sign, since it is an insulator whose Cr has 2 of one spin's d orbitals, and none of the other's, over 80% full.", "Spin–orbit coupling is added to the collinear state by second variation. In r²SCAN the spin moments within atomic spheres are Cr ±1.20, Mo ±0.08, N2 ±0.05, N1 ±0.06 μB. Without spin–orbit coupling, and on a rough k-mesh, the gap is about 0.2 eV.", "The spins come out lying in the plane at right angles to c. Along c they cost 0.0008 meV per magnetic atom more, so K = −0.0010 MJ/m³, to within about 0.0035 from the k-points and their smearing. K is too near its error, so which direction is easier isn't settled.", "In meV per magnetic atom, the energy along [1 0.08 0] less that along c is made of +0.0055 from spin–orbit coupling in second variation and −0.0064 from the dipolar fields between the atoms (without a sample's shape). Half the change in each element's spin–orbit energy is Rb +0.0011, Cr −0.0032, Mo +0.0046, N +0.0017. That splits what two elements cause together equally between them, and would add up to the first part if second order were exact.", "Orbital moments are means over a site's atoms, projected on orthogonalised (Löwdin) atomic orbitals, in second variation, and positive where parallel to the atom's spin.", "The dipolar part is summed over the spin density of the run without spin–orbit coupling. It leaves out each atom's field on itself, taking an atom to be all the points that lie nearest to it. With touching spheres as the atoms, it would be −0.0067 meV per magnetic atom, in place of −0.0064.", "In its projected form, r²SCAN sees the spin density only along the direction that is being tested, so a tilt of the spins away from that direction has no exchange field.", "The finest k-mesh has 480 points, with a smearing of 0.05 eV. The directions are compared by their free energies at that smearing. Summing the second variation by tetrahedra, which have no smearing but converge more slowly with the k-mesh, would make the whole energy along [1 0.08 0] less that along c +0.0002 meV per magnetic atom, in place of −0.0008. The PAW data and the cutoff, of 561 eV, are the defaults of the DFT code.", "The anisotropy is for 0 K, and includes the dipolar energy. We haven't tested the orbital moments against measurements. The anisotropy belongs to the distorted crystal, and can be quite different in space group I-4, with which the relaxation began.", "The remaining notes are on the crystal's structure and ground state.", "The crystal's relaxation began in space group I-4 with 8 atoms in the primitive cell, and didn't keep that symmetry.", "Calculated moments can open a gap as narrow as this crystal's in one that is really a metal, as r²SCAN's do in TaSe₂, though a real gap may also be wider."]}, "run_times": {"this_property": ["r²SCAN single point (16 atoms, 60 k-points, spin-polarised): 48 s on 4 vCPUs (Intel Xeon).", "NumPy and SciPy, dipolar sum over the spin density: 11 s on 4 vCPUs (Intel Xeon).", "r²SCAN single point with force-theorem magnetic anisotropy, continued from the converged state (16 atoms, 60 k-points, 480-point k-mesh for the non-self-consistent bands, spin-polarised): 9.7 min on 4 vCPUs (Intel Xeon).", "Together these used 43 vCPU-minutes."]}}